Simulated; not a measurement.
{"formula": "Ba2BN2F", "space_group": "Pnma", "property": "electric field gradients and quadrupole couplings", "method": {"name": "r²SCAN", "program": "dft", "known_error": "In our tests on 74 crystals, 83 quadrupole couplings of various elements lay typically 10% from the measured ones, and within 25% four times in five, though small ones can be far off."}, "notes": ["The gradients are for atoms at rest. Vzz is the tensor's principal value of largest size. A coupling is the size of eQVzz/h, for the isotope's tabulated quadrupole moment Q (Stone, IAEA, INDC(NDS)-0833, 2021). A site's number counts its element's sites in the structure's order.", "The remaining notes are on the crystal's structure and ground state.", "The gap in r²SCAN is typically 20 to 30% too narrow, by our tests."], "values": {"sites": {"Ba1": {"Vzz_1e21_V_per_m2": 3.18, "asymmetry": 0.53, "isotope": "137Ba", "quadrupole_coupling_size_MHz": 18.1, "highest_NQR_line_MHz": 9.48}, "Ba2": {"Vzz_1e21_V_per_m2": 8.66, "asymmetry": 0.31, "isotope": "137Ba", "quadrupole_coupling_size_MHz": 49.4, "highest_NQR_line_MHz": 25.1}, "B": {"Vzz_1e21_V_per_m2": -3.41, "asymmetry": 0.01, "Vzz_axis": "towards a neighbouring N", "isotope": "11B", "quadrupole_coupling_size_MHz": 3.34, "highest_NQR_line_MHz": 1.67}, "N1": {"Vzz_1e21_V_per_m2": -1.07, "asymmetry": 0.38, "isotope": "14N", "quadrupole_coupling_size_MHz": 0.528, "highest_NQR_line_MHz": 0.446}, "N2": {"Vzz_1e21_V_per_m2": -1.92, "asymmetry": 0.02, "isotope": "14N", "quadrupole_coupling_size_MHz": 0.951, "highest_NQR_line_MHz": 0.717}, "F": {"Vzz_1e21_V_per_m2": 0.41, "asymmetry": 0.43}}}, "structure": {"cell": {"a": 10.607, "b": 4.192, "c": 10.536}, "sites": [["Ba", "4c", 0.0287, 0.25, 0.1654], ["Ba", "4c", 0.1777, 0.25, 0.5144], ["B", "4c", 0.2226, 0.25, 0.8299], ["N", "4c", 0.1422, 0.25, 0.9293], ["N", "4c", 0.3111, 0.25, 0.7397], ["F", "4c", 0.4495, 0.25, 0.0949]], "relaxed_in": "r²SCAN", "starting_structure": "a guess, made by putting other elements into another crystal's structure, and relaxing or resizing it with learned potentials"}, "ground_state": {"method": "r²SCAN", "program": "dft", "energy_above_hull_meV_per_atom": 0, "magnetic_order": "none"}, "notes_on_the_results": {"notes": ["Among the atoms of B, Vzz lies along 2 different directions.", "By Löwdin's projections, B's p orbital along the axis of Vzz holds 0.81 electrons, and the two across it 0.70 each on average. These counts move charge from anions to cations, so they compare only between sites with like neighbours, and to about 0.03 electron. In our tests an imbalance of under 0.2 electron followed the gradient poorly."]}, "run_times": {"this_property": ["r²SCAN single point with electric field gradients (24 atoms, 84 k-points): 10 s on 16 vCPUs (AMD EPYC).", "r²SCAN single point (24 atoms, 84 k-points): 15 s on 16 vCPUs (AMD EPYC).", "Together these used 6.7 vCPU-minutes."]}}